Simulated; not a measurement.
{"formula": "C10H10F6O", "space_group": "P-1", "property": "refractive index and optical absorption", "method": {"name": "r²SCAN+rVV10 by independent particles, moved to HSE06's gap, without excitons, local fields, phonons or spin–orbit coupling", "program": "dft", "known_error": "In our tests on three crystals of molecules or rare-gas atoms the refractive index was 6 to 9% too high, partly because their relaxed cells are denser than the measured ones."}, "notes": ["Local fields, which are strong in a molecule or a molecular ion, would lower the index most along its bonds, and can halve the birefringence, though they hardly changed a carbonate's.", "The onsets rest on HSE06's gap, which is too narrow in such crystals, and leave out excitons, which lower a real edge and so take back much of that error, or reverse it. In our two tests, that gap lay 0.3 and 0.4 eV above the measured edge of absorption.", "The remaining notes are on the crystal's structure and ground state.", "In a crystal of molecules, the gap in r²SCAN+rVV10 was typically 35 to 45% narrower than by G₀W₀ in our tests."], "structure": {"cell": {"a": 5.923, "b": 7.733, "c": 10.995, "alpha": 80.12, "beta": 86.78, "gamma": 79.45}, "sites": [["C", "2i", 0.02, 0.24, 0.3766], ["C", "2i", 0.0301, 0.0551, 0.3425], ["C", "2i", 0.065, 0.045, 0.205], ["C", "2i", 0.1317, 0.8505, 0.8775], ["C", "2i", 0.1515, 0.6551, 0.8819], ["C", "2i", 0.2187, 0.6552, 0.6124], ["C", "2i", 0.2421, 0.4541, 0.6124], ["C", "2i", 0.3439, 0.5429, 0.865], ["C", "2i", 0.3575, 0.3551, 0.8446], ["C", "2i", 0.4067, 0.334, 0.7073], ["H", "2i", -0.0048, 0.5989, 0.8942], ["H", "2i", 0.0877, 0.2262, 0.4694], ["H", "2i", 0.087, 0.905, 0.1946], ["H", "2i", 0.0972, 0.8803, 0.9712], ["H", "2i", 0.1303, 0.3192, 0.317], ["H", "2i", 0.1277, 0.9934, 0.6235], ["H", "2i", 0.1723, 0.9646, 0.3913], ["H", "2i", 0.2256, 0.0905, 0.171], ["H", "2i", 0.2943, 0.8928, 0.8459], ["H", "2i", 0.3129, 0.4269, 0.5218], ["O", "2i", 0.3909, 0.721, 0.5918], ["F", "2i", 0.0315, 0.3992, 0.6313], ["F", "2i", 0.156, 0.2992, 0.8799], ["F", "2i", 0.3782, 0.6352, 0.3226], ["F", "2i", 0.4035, 0.1614, 0.6983], ["F", "2i", 0.4494, 0.4056, 0.1511], ["F", "2i", 0.4737, 0.7578, 0.0881]], "relaxed_in": "r²SCAN+rVV10", "starting_structure": "a measured one from the Crystallography Open Database"}, "values": {"refractive_index_at_long_wavelengths": 1.56, "electronic_permittivity": 2.45, "refractive_index_at_589_nm": 1.58, "refractive_index_at_589_nm_by_polarisation": {"at 11° from c": 1.52, "at 30° from b": 1.58, "at 41° from a": 1.64}, "birefringence_at_long_wavelengths": 0.117, "birefringence_at_589_nm": 0.126, "abbe_number": 54, "onset_of_direct_absorption_at_1_per_μm_eV": 5.53, "onset_above_band_gap_eV": 0.11, "onset_of_direct_absorption_at_10_per_μm_eV": 6.02, "direct_absorption_at_589_nm_per_μm": 0, "efficiency_of_an_ideal_solar_cell_0.5_μm_thick_by_direct_absorption_percent": 0.0}, "ground_state": {"method": "r²SCAN+rVV10", "program": "dft", "energy_above_hull_meV_per_atom": 284, "magnetic_order": "none"}, "notes_on_the_results": {"notes": ["Every transition is moved up by 1.33 eV, which makes the least direct gap 5.52 eV, as in HSE06. The band gap in HSE06 is 5.42 eV, and without phonons nothing is absorbed between the two.", "The transition across r²SCAN+rVV10's least direct gap, at Γ, is weak: its Kane energy 2|p|²/m is 0.04 eV, as a mean over polarisations. The first transition at that point whose mean Kane energy is 1 eV or more lies 1.11 eV higher.", "Some polarisation reaches 1 per μm at 5.52 eV, and at 7.34 eV all of them do, a spread of 1.82 eV. The first polarisation lies at 37° from b and the last at 12° from c, 80° apart. In between, the strongest absorption falls back to 0.00 per μm, at 7.06 eV.", "Up to 13 eV, the mean ε₂, smoothed by 0.1 eV, has 5 peaks, of which the lowest in energy and the most prominent are 0.57 at 6.1 eV, 2.4 at 6.7 eV, 0.79 at 7.6 eV and 1.1 at 10.4 eV.", "The remaining notes are on the crystal's structure and ground state.", "Its volume ends 8% smaller than in the measured structure from which it began. The calculation leaves out thermal and zero-point expansion."]}, "run_times": {"this_property": ["HSE06 single point with band energies (54 atoms, 18 k-points, bands at 7 k-points): 26 s on 16 vCPUs (AMD EPYC).", "r²SCAN+rVV10 single point with independent-particle optics (54 atoms, 40 k-points, 222 bands, k·p interpolation between the k-points): 39 s on 16 vCPUs (AMD EPYC).", "r²SCAN+rVV10 single point with independent-particle optics (54 atoms, 40 k-points, 1 k-point for the optics, 79 empty bands): 42 s on 16 vCPUs (Intel Xeon).", "Together these used 29 vCPU-minutes."]}}